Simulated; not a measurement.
{"formula": "ZnSc2S4", "space_group": "Pnma", "property": "band gap", "method": {"name": "HSE06, without phonons or spin–orbit coupling, but for the values that name the coupling", "program": "dft", "known_error": "In our tests on 150 semiconductors to which it gave 1 to 4 eV, HSE06 missed the measured gap by 0.3 eV on average, and was up to about 1 eV too narrow in ionic ones."}, "caution": "The crystal's structure or ground state is in some doubt; see the notes after the results.", "values": {"band_gap_eV": 2.69, "gap_type": "direct", "valence_top_at": "Γ", "conduction_bottom_at": "Γ", "least_direct_gap_eV": 2.69, "band_gap_with_spin_orbit_eV": 2.67}, "measured": ["Measured on Zn(ScS2)2 (Fd-3m): band gap 2.1 eV (powder, 300 K, optical).", "Measured on ZnSc2S4 (Fd-3m): band gap 2.07 eV (powder, diffuse reflectance).", "Measured on ZnSc2S4 (spinel, Fd-3m): band gap 2.1 eV."], "structure": {"cell": {"a": 12.806, "b": 7.418, "c": 6.104}, "sites": [["Zn", "4c", 0.0909, 0.25, 0.4133], ["Sc", "4a", 0, 0, 0], ["Sc", "4c", 0.2619, 0.25, 0.0029], ["S", "4c", 0.0895, 0.25, 0.7842], ["S", "4c", 0.4246, 0.25, 0.2501], ["S", "8d", 0.1686, 0.0037, 0.2393]], "relaxed_in": "r²SCAN", "starting_structure": "a guess, made by putting other elements into another crystal's structure, and relaxing or resizing it with learned potentials"}, "ground_state": {"method": "r²SCAN", "program": "dft", "energy_above_hull_meV_per_atom": 29, "band_gap_eV": 1.98, "magnetic_order": "none"}, "notes_on_the_results": {"notes": ["The gap with spin–orbit coupling is HSE06's, less the 0.02 eV that the coupling takes from the gap in r²SCAN on this structure.", "The remaining notes are on the crystal's structure and ground state.", "Another structure of this formula, one from the Materials Project in space group Fd-3m, lies 26 meV per atom below the crystal."]}, "run_times": {"this_property": ["HSE06 single point with band energies (28 atoms, 18 k-points, bands at 7 k-points): 32 s on 32 vCPUs (AMD EPYC).", "r²SCAN+SOC single point with band energies (28 atoms, 18 k-points, with a search for the band edges over many further k-points): 24 s on 16 vCPUs (AMD EPYC).", "Together these used 23 vCPU-minutes.", "Of these, the runs added for a study of the band edges with spin–orbit coupling (methods run: r²SCAN+SOC) used 6.4 vCPU-minutes.", "A calculation may also rest on runs that weren't added for it."]}}